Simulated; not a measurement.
{"material": "amorphous SiO₂/largely crystalline HfO₂ with an oxide layer of 75% P and 25% Ga", "family": "dipole layers between amorphous silica and largely crystalline hafnia", "design": {"dopant": "P", "codopant": "Ga", "share": 25}, "added_cations_1e14_per_cm2": {"Ga": 1.81, "P": 5.44}, "method": "Learned potentials made this structure. NEP89 quenched the two films, and PET-MAD relaxed them, and then, with every mass set to 25 u, melted the middle of the stack at 5000 K, held it at 3200 K for 4.5 ps, cooled it to 1400 K in 9 ps and then to 100 K, and relaxed it. r²SCAN at 500 eV (PAW, Γ point, dipole correction) then relaxed it for up to 12 steps, towards 0.12 eV/Å. Atoms tagged 0 stayed where the potentials put them, and those tagged 2 moved as one body. The undoped stacks' and crystalline oxides' values were calculated beforehand in the DFT code, with the same PAW files. A threshold shift is the vacuum step of a blank, which is the same stack with a layer of HfO₂, less this stack's. In trials with P alone, no chain of bonds joined the silica to the hafnia in 3 of 16 cells. The shift of such a cell is that of two separate faces with the oxide between them, and not of a bonded gate stack.", "check_against_measurements": "This method missed its check: for six elements, differences between mean shifts were 0.32 V off, where 0.25 was allowed and predicting no change gives 0.44. That supports a large change's direction, and not its size. The other quantities are unchecked. No measured shift was compared for Ga. No measured shift was compared for P.", "limits": "There is no silicon channel, gate metal or fixed charge, and the layer was put at the interface by hand. The potentials have no explicit long-range electrostatics. PET-MAD's energies favour large dipoles more than r²SCAN's do, so it probably exaggerates differences between layers. The slab's free faces can set its gap. The melt's height is fixed by an assumed volume for each oxide, which the added thickness mostly repeats.", "note": "This is one small glass. Its step scatters from glass to glass by 0.6 to 1.2 V, depending on the layer, so only the mean of many is a prediction. A state's shares are as the DFT code divides it among the atoms, and another division would give other shares.", "zero_of_the_shifts": "The blank only adds HfO₂ to HfO₂, which should shift nothing, yet its vacuum step lies 0.26 ± 0.05 V from that of the stack with no layer, for an unknown cause. So the zero of these shifts is unsure by about that much, and those from the blank were mostly more negative than the measured ones.", "threshold_shift_of_all_cells_V": {"mean": -0.287, "standard_error": 0.1, "cells": 124, "mean_from_the_stack_with_no_layer": -0.021}, "r2SCAN": {"vacuum_step_hafnia_less_silica_eV": -0.251, "slab_gap_eV": 3.818, "highest_filled_state_shares": {"O": 0.95, "Si": 0.0, "Hf": 0.05, "Ga": 0.0, "P": 0.0}, "lowest_empty_state_shares": {"O": 0.46, "Si": 0.0, "Hf": 0.54, "Ga": 0.0, "P": 0.0}, "threshold_shift_V": -1.294, "largest_force_left_eV_per_angstrom": 0.107, "dopants": {"Ga": {"effective_coordination_number": 4.34, "oxygen_bond_angstrom": 1.891, "share_of_its_oxygens_on_Si": 0.11, "share_of_its_oxygens_on_Hf": 0.44}, "P": {"effective_coordination_number": 3.95, "oxygen_bond_angstrom": 1.535, "share_of_its_oxygens_on_Si": 0.33, "share_of_its_oxygens_on_Hf": 0.46}}, "Si_O_Si_bridges": 43, "oxygens_on_one_Si": 10, "O_O_bonds": 0}, "structure_from_the_learned_potentials": {"cell_angstrom": [10.5, 10.5, 30.0], "elements": "O Si Si Si O O O Si O O O O O O O Si O O Si Si O O Si O O Si O O Si O Si O Si O Si O O O Si O O O O O Si Si O O O Si O O O O Si O O Si O O O O O Si O Si O Si Si Si O O O O O Hf O Hf O O Hf Hf Hf Hf Hf O O O Hf O O O O Hf O Hf O O O O O O O O O O O O O Hf O Hf Hf O Hf Hf O O O O Hf Hf O O O Hf O O Hf O Hf Hf Hf O O O Hf O O O O Hf O O Ga P O O O O P O O O O P P O O O Ga O O O O P P O O O", "tags": "11101010011010101100010010001110100001111110111101101010100001010011101011112111111121212122222122121222122212212221111121112221112222112212212111111111111111111111111111", "positions_angstrom": [[6.686, 7.421, 12.939], [5.844, 9.96, 9.935], [1.279, 7.467, 12.152], [6.634, 8.382, 7.491], [3.156, 0.252, 13.805], [3.826, 2.789, 8.806], [5.974, 1.08, 9.746], [9.465, 2.589, 8.258], [0.504, 2.255, 7.795], [5.337, 6.545, 15.162], [8.404, 7.548, 10.651], [0.215, 10.23, 7.752], [6.489, 9.428, 11.338], [9.564, 5.928, 6.071], [4.225, 9.761, 9.721], [0.152, 10.073, 6.117], [7.353, 3.009, 15.0], [5.558, 3.386, 10.739], [8.408, 1.641, 5.822], [4.251, 2.934, 7.266], [5.741, 6.997, 7.493], [4.318, 8.373, 13.516], [5.97, 5.375, 7.413], [7.142, 5.053, 6.35], [4.536, 5.554, 10.276], [5.689, 0.572, 6.084], [8.088, 7.968, 6.947], [10.138, 7.206, 8.382], [9.232, 2.415, 11.508], [0.614, 6.07, 12.708], [4.779, 2.17, 10.016], [8.391, 1.663, 7.456], [3.022, 0.098, 10.503], [6.766, 9.087, 8.933], [2.854, 0.858, 6.129], [1.548, 0.157, 5.457], [4.211, 0.313, 5.414], [1.566, 0.588, 9.913], [9.883, 7.096, 10.025], [2.279, 4.55, 11.435], [3.731, 1.47, 11.018], [5.56, 1.716, 13.486], [10.378, 3.482, 11.958], [4.683, 4.481, 6.967], [7.556, 8.291, 11.859], [5.236, 7.031, 13.605], [4.427, 5.808, 12.849], [9.224, 2.374, 9.872], [3.076, 2.492, 6.204], [4.332, 1.184, 14.43], [10.363, 5.544, 10.328], [6.43, 4.784, 8.849], [5.644, 4.452, 16.601], [9.149, 4.119, 7.862], [3.468, 5.688, 11.535], [2.651, 0.53, 7.74], [2.671, 7.065, 11.382], [9.586, 7.378, 6.848], [9.504, 0.503, 5.423], [8.792, 3.213, 5.423], [6.974, 1.133, 5.233], [2.668, 9.613, 11.674], [6.045, 9.573, 6.578], [3.008, 9.263, 13.205], [5.433, 1.809, 7.12], [8.686, 4.574, 6.368], [7.844, 2.671, 12.323], [7.148, 2.114, 13.722], [0.644, 4.861, 11.601], [1.196, 0.878, 8.373], [3.641, 2.334, 15.295], [10.424, 8.464, 5.951], [9.885, 5.719, 19.738], [0.566, 8.326, 18.625], [2.304, 5.258, 20.262], [6.546, 3.997, 20.426], [10.157, 1.311, 22.952], [3.179, 3.368, 20.301], [5.155, 7.465, 20.897], [10.316, 6.502, 17.135], [2.973, 9.917, 20.781], [0.548, 5.395, 21.107], [10.177, 8.788, 20.345], [6.603, 8.772, 20.613], [6.657, 5.09, 24.34], [8.463, 2.494, 21.114], [4.909, 9.042, 24.705], [3.199, 8.498, 19.529], [4.909, 7.674, 23.234], [7.972, 0.647, 13.901], [3.153, 3.839, 22.754], [6.657, 6.557, 22.946], [10.161, 3.839, 22.758], [10.157, 5.088, 24.343], [3.155, 1.31, 22.949], [10.165, 1.622, 20.513], [4.904, 3.792, 24.705], [1.41, 9.038, 24.706], [10.41, 10.38, 14.14], [10.156, 6.558, 22.95], [6.824, 10.372, 19.393], [1.409, 3.791, 24.717], [1.406, 0.981, 24.767], [8.407, 0.985, 24.766], [2.215, 6.535, 17.923], [8.404, 6.236, 24.764], [6.664, 3.837, 22.757], [4.908, 0.983, 24.759], [3.025, 3.178, 18.347], [4.908, 2.424, 23.233], [6.665, 9.087, 22.751], [8.248, 10.152, 17.788], [1.407, 7.673, 23.232], [1.406, 6.235, 24.764], [8.408, 7.675, 23.232], [8.584, 6.348, 18.248], [6.408, 2.767, 18.831], [9.419, 0.053, 19.501], [5.012, 2.549, 21.102], [1.076, 7.428, 21.19], [10.157, 10.335, 24.337], [3.749, 6.592, 19.353], [1.287, 2.839, 21.136], [7.318, 5.5, 19.545], [3.159, 6.559, 22.95], [6.66, 10.338, 24.336], [10.159, 9.087, 22.75], [8.262, 8.237, 18.829], [5.281, 1.124, 19.577], [8.439, 8.052, 21.23], [1.406, 2.426, 23.241], [8.409, 2.428, 23.239], [3.156, 10.334, 24.336], [8.412, 3.793, 24.716], [0.963, 10.377, 20.888], [8.635, 3.912, 17.41], [3.156, 5.087, 24.341], [6.661, 1.309, 22.947], [4.536, 0.443, 17.736], [4.909, 6.235, 24.767], [8.411, 9.041, 24.708], [2.275, 2.335, 16.754], [3.156, 9.086, 22.749], [4.726, 4.822, 20.092], [0.456, 9.816, 15.932], [5.633, 0.025, 16.752], [1.433, 8.258, 16.271], [5.018, 10.175, 21.006], [9.191, 1.504, 17.15], [1.666, 8.353, 13.463], [5.954, 4.846, 10.352], [6.388, 9.254, 17.019], [10.387, 2.802, 18.896], [5.044, 0.006, 15.339], [4.94, 6.605, 17.671], [9.214, 10.494, 13.248], [9.786, 2.86, 17.469], [6.751, 1.116, 16.827], [3.23, 1.195, 19.927], [8.74, 9.112, 12.713], [6.946, 3.106, 16.852], [9.309, 9.35, 16.428], [0.455, 3.247, 16.541], [6.956, 5.39, 11.243], [1.518, 0.597, 16.64], [1.032, 7.38, 17.471], [5.796, 5.975, 16.567], [9.631, 0.874, 12.011], [7.263, 6.357, 16.697], [0.362, 8.05, 10.937]]}, "structure_after_r2SCAN": {"cell_angstrom": [10.5, 10.5, 30.0], "elements": "O Si Si Si O O O Si O O O O O O O Si O O Si Si O O Si O O Si O O Si O Si O Si O Si O O O Si O O O O O Si Si O O O Si O O O O Si O O Si O O O O O Si O Si O Si Si Si O O O O O Hf O Hf O O Hf Hf Hf Hf Hf O O O Hf O O O O Hf O Hf O O O O O O O O O O O O O Hf O Hf Hf O Hf Hf O O O O Hf Hf O O O Hf O O Hf O Hf Hf Hf O O O Hf O O O O Hf O O Ga P O O O O P O O O O P P O O O Ga O O O O P P O O O", "tags": "11101010011010101100010010001110100001111110111101101010100001010011101011112111111121212122222122121222122212212221111121112221112222112212212111111111111111111111111111", "positions_angstrom": [[6.741, 7.443, 12.877], [5.872, 9.991, 9.936], [1.322, 7.475, 12.139], [6.634, 8.382, 7.491], [3.253, 0.266, 13.754], [3.826, 2.789, 8.806], [5.989, 1.113, 9.732], [9.465, 2.589, 8.258], [0.504, 2.255, 7.795], [5.434, 6.616, 15.099], [8.44, 7.576, 10.634], [0.215, 10.23, 7.752], [6.558, 9.493, 11.326], [9.564, 5.928, 6.071], [4.254, 9.787, 9.714], [0.152, 10.073, 6.117], [7.39, 3.105, 14.871], [5.54, 3.416, 10.746], [8.408, 1.641, 5.822], [4.251, 2.934, 7.266], [5.741, 6.997, 7.493], [4.381, 8.397, 13.432], [5.97, 5.375, 7.413], [7.142, 5.053, 6.35], [4.579, 5.602, 10.257], [5.689, 0.572, 6.084], [8.088, 7.968, 6.947], [10.138, 7.206, 8.382], [9.302, 2.425, 11.473], [0.672, 6.069, 12.688], [4.785, 2.188, 10.024], [8.391, 1.663, 7.456], [3.036, 0.113, 10.491], [6.766, 9.087, 8.933], [2.854, 0.858, 6.129], [1.548, 0.157, 5.457], [4.211, 0.313, 5.414], [1.576, 0.606, 9.908], [9.912, 7.103, 10.028], [2.336, 4.567, 11.402], [3.74, 1.481, 11.019], [5.651, 1.733, 13.324], [10.468, 3.467, 11.915], [4.683, 4.481, 6.967], [7.615, 8.342, 11.843], [5.299, 7.062, 13.551], [4.475, 5.835, 12.818], [9.255, 2.375, 9.85], [3.076, 2.492, 6.204], [4.452, 1.214, 14.311], [10.395, 5.551, 10.321], [6.43, 4.784, 8.849], [5.824, 4.571, 16.537], [9.149, 4.119, 7.862], [3.509, 5.716, 11.515], [2.651, 0.53, 7.74], [2.705, 7.084, 11.345], [9.586, 7.378, 6.848], [9.504, 0.503, 5.423], [8.792, 3.213, 5.423], [6.974, 1.133, 5.233], [2.68, 9.619, 11.645], [6.045, 9.573, 6.578], [3.059, 9.276, 13.17], [5.433, 1.809, 7.12], [8.686, 4.574, 6.368], [7.913, 2.716, 12.239], [7.215, 2.165, 13.628], [0.703, 4.867, 11.58], [1.196, 0.878, 8.373], [3.788, 2.398, 15.148], [10.424, 8.464, 5.951], [10.098, 5.884, 19.574], [0.766, 8.436, 18.448], [2.511, 5.41, 20.112], [6.764, 4.144, 20.253], [10.37, 1.482, 22.772], [3.389, 3.518, 20.129], [5.362, 7.607, 20.748], [10.569, 6.596, 16.946], [3.175, 10.078, 20.603], [0.75, 5.551, 20.947], [10.387, 8.926, 20.17], [6.807, 8.916, 20.447], [6.87, 5.261, 24.161], [8.684, 2.65, 20.932], [5.122, 9.213, 24.525], [3.409, 8.653, 19.368], [5.122, 7.845, 23.055], [8.076, 0.722, 13.857], [3.366, 4.01, 22.575], [6.87, 6.729, 22.766], [10.374, 4.01, 22.578], [10.37, 5.259, 24.164], [3.368, 1.481, 22.77], [10.38, 1.76, 20.331], [5.117, 3.964, 24.526], [1.623, 9.21, 24.527], [10.526, 10.452, 14.041], [10.369, 6.729, 22.77], [7.048, 10.511, 19.235], [1.622, 3.963, 24.538], [1.619, 1.152, 24.587], [8.62, 1.156, 24.586], [2.456, 6.671, 17.759], [8.616, 6.408, 24.584], [6.877, 4.008, 22.578], [5.121, 1.154, 24.579], [3.206, 3.359, 18.176], [5.121, 2.595, 23.054], [6.878, 9.258, 22.572], [8.448, 10.284, 17.624], [1.619, 7.844, 23.052], [1.619, 6.406, 24.585], [8.621, 7.846, 23.053], [8.816, 6.49, 18.05], [6.633, 2.894, 18.664], [9.62, 0.195, 19.318], [5.237, 2.695, 20.925], [1.291, 7.589, 21.012], [10.37, 10.506, 24.158], [3.948, 6.74, 19.23], [1.492, 2.99, 20.945], [7.563, 5.61, 19.338], [3.372, 6.73, 22.77], [6.872, 10.51, 24.157], [10.372, 9.259, 22.571], [8.478, 8.356, 18.656], [5.499, 1.261, 19.422], [8.649, 8.212, 21.056], [1.619, 2.597, 23.061], [8.622, 2.599, 23.059], [3.369, 10.506, 24.157], [8.625, 3.964, 24.536], [1.165, 10.524, 20.696], [8.84, 4.011, 17.198], [3.369, 5.258, 24.162], [6.874, 1.48, 22.767], [4.74, 0.575, 17.583], [5.122, 6.406, 24.588], [8.624, 9.213, 24.528], [2.454, 2.449, 16.628], [3.369, 9.258, 22.57], [4.945, 4.969, 19.932], [0.633, 9.923, 15.844], [5.832, 0.125, 16.613], [1.668, 8.396, 16.121], [5.222, 10.313, 20.832], [9.4, 1.602, 16.916], [1.724, 8.361, 13.436], [5.974, 4.862, 10.354], [6.577, 9.351, 16.888], [10.59, 2.891, 18.674], [5.229, 0.073, 15.205], [5.189, 6.752, 17.594], [9.296, 10.539, 13.202], [9.986, 2.958, 17.249], [6.952, 1.209, 16.664], [3.45, 1.356, 19.748], [8.798, 9.148, 12.706], [7.116, 3.21, 16.74], [9.485, 9.406, 16.285], [0.649, 3.358, 16.318], [7.004, 5.387, 11.222], [1.684, 0.712, 16.556], [1.262, 7.498, 17.306], [5.987, 6.084, 16.48], [9.674, 0.875, 11.925], [7.457, 6.47, 16.519], [0.396, 8.053, 10.928]]}, "run_times": ["melt and quench of 2 cells with the learned potential PET-MAD, 64 runs (170 atoms): 2,056 to 5,456 s each on 4 vCPUs (AMD EPYC, Intel Xeon).", "r²SCAN relaxation, 127 runs (170 atoms): 117 to 1,226 s each on 16 vCPUs (AMD EPYC, Intel Xeon).", "HSE06 single point, 4 runs (170 atoms): 515 to 1,251 s each on 16 vCPUs (AMD EPYC, Intel Xeon)."]}